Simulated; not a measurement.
{"formula": "ZnInGaO4", "space_group": "R3m", "property": "point defect", "of": {"defect": "Bi on In's site"}, "method": {"name": "HSE06 supercell at one k-point, with the atoms relaxed from where r²SCAN left them after a search in PBEsol, and corrected for its size, with r²SCAN's changes of energy in a larger supercell of 175 atoms", "program": "VASP 6.6.1, with our DFT code for the band gap and the permittivities, and pydefect 0.10.1 for the correction", "known_error": "This sort of defect wasn't checked systematically, but donors' levels deeper than 0.1 eV were 0.3 eV from measured ones on average, and anion vacancies' 0.5 eV; those tests had no larger supercell and no relaxation in the hybrid. This method failed a later check on impurities of many sorts, though it would have passed without the cases in Ge. It missed 11 of 52 measured levels, and we allowed at most a fifth. With each missed one put at a band edge, it was off by 17% of the gap on average, and a guess of mid-gap by 24%. That leaves out 54 more, which it hadn't settled or hadn't been run for. Of the 33 in hosts other than Ge it missed 2, and was off by 9%, against that guess's 24%."}, "notes": ["Charges from +2 to 0 were calculated, in a supercell of 63 atoms whose images lie 9.9 Å apart. There, at one mean-value k-point, away from Γ, VASP relaxed 13 defect structures with PBEsol, and then, with r²SCAN, the best at each charge that the defect held. A relaxation stops, often at its first step in the second functional, once it is predicted to gain under 4 meV more in the first or 8 meV in the second, and that gain is counted. One that runs out of steps may have up to 50 meV left. The size correction (after Kumagai and Oba) uses a static permittivity of 9.4 to 13.0 by axis.", "Only the nearest neighbours are listed, so longer bonds may be left out.", "The remaining notes are on the crystal's structure and ground state.", "The gap of an oxide of Zn, Cd, In or tetravalent Sn in r²SCAN is often half the real one."], "caution": "Some of these results are doubtful; see the notes after them.", "structure": {"cell": {"a": 3.311, "c": 25.764}, "sites": [["Zn", "3a", 0, 0, 0], ["In", "3a", 0, 0, 0.2157], ["Ga", "3a", 0, 0, 0.4316], ["O", "3a", 0, 0, 0.0977], ["O", "3a", 0, 0, 0.3553], ["O", "3a", 0, 0, 0.5074], ["O", "3a", 0, 0, 0.9235]], "relaxed_in": "r²SCAN", "starting_structure": "a calculated one from the Materials Project"}, "values": {"host_band_gap_eV": 3.03, "stable_charges": [2, 1, 0], "further_charges_may_be_stable": true, "transition_levels": [{"charges": "+2/+1", "above_valence_band_eV": 1.46, "below_conduction_band_eV": 1.57}, {"charges": "+1/0", "above_valence_band_eV": 1.53, "below_conduction_band_eV": 1.5}], "capture_of_a_carrier": {"charge_before": 0, "captures": "hole", "zero_phonon_line_eV": 1.53, "relaxation_energy_eV": 0.76, "mean_phonon_energy_meV": 58, "huang_rhys_factor": 13.0, "classical_barrier_to_nonradiative_capture_eV": 0.19, "emission_peak_if_radiative_eV": 0.77, "emission_width_at_300_K_eV": 0.55}}, "ground_state": {"method": "r²SCAN", "program": "our DFT code", "energy_above_hull_meV_per_atom": 22, "magnetic_order": "none"}, "notes_on_the_results": {"notes": ["VASP then relaxed the perfect cell and three of the defect's structures in HSE06, on the same lattice. The perfect cell's atoms moved by up to 0.02 Å, which gained 0.02 eV, and the defect's structures were given the same moves beforehand. The valence-band top is the perfect cell's highest level, moved by r²SCAN's step from its k-point to the true top. The gap of 3.03 eV is HSE06's by our DFT code on r²SCAN's structure, plus the 0.02 eV by which relaxing widened it at the cell's k-point.", "With r²SCAN, VASP also relaxed the states that are stable or nearly so in a larger supercell, of 175 atoms whose images lie 12.8 Å apart, and corrected them likewise. That changed their energies by −0.01 eV at +2, −0.01 eV at +1 and −0.04 eV at 0. HSE06 wasn't run in that cell, and its energies at those charges are given the same changes.", "As the Fermi level rises through the gap, the defect's charge goes from +2 to +1, then 0. (+2/+1) lies 1.46 eV above the valence-band top and 1.57 eV below the conduction-band bottom. (+1/0) lies 1.53 eV above the valence-band top and 1.50 eV below the conduction-band bottom. No negative state was found to be stable in the gap.", "Counting from the valence-band top, the study from r²SCAN's energies, in HSE06's gap of 3.01 eV on r²SCAN's structure, has (+2/+1) at 1.42 eV; (+1/0) at 1.63 eV.", "At a charge of +2, it has 6 O at 2.12 Å, where In had 6 O at 2.18 Å. At a charge of +1, with one unpaired electron and 92% of the atoms' spin on one Bi and six O, it has 6 O at 2.23 Å, where In had 6 O at 2.18 Å. At a charge of 0, it has 6 O at 2.32 Å, where In had 6 O at 2.18 Å.", "The defect's own relaxation in HSE06 gained 0.03 eV at +2, 0.02 eV at +1 and 0.01 eV at 0.", "At a charge of 0 the defect can capture a hole from the valence-band top, which frees 1.53 eV. The atoms then move, by 1.4 amu^½ Å in mass-weighted distance, and give 0.76 eV to phonons, so the emission peaks at 0.77 eV. Of that relaxation, 0.32 eV is the correction for the cell's size, mostly for the ions' polarisation beyond it. The motion and its forces are only those within the cell. By the forces that set off that motion, the phonons' mean energy is 58 meV, and so the Huang–Rhys factor is 13. That makes the band 0.49 eV wide at half its height in the cold, and 0.55 eV at 300 K. The two states' parabolas cross 0.19 eV up, which is the classical barrier to capture without light. Any error in HSE06's gap passes into these energies. Stiff modes rule the phonons' mean energy, so the Huang–Rhys factor is a lower bound. In our one test, HSE06 put the emission of C in GaN 0.6 eV too low.", "Spin–orbit coupling is left out, and could move a level in the 6p shell of Bi by half an eV or more, though hardly one in its 6s shell. No run was made at a negative charge, since the search stops where PBEsol shows no level of the defect's own for more electrons, so such a state isn't ruled out.", "The charge +1 is stable by only 0.04 eV, which is within this method's error, so it may not be stable at all. HSE06 often makes so wide a gap too narrow, by a few tenths of an eV or, in the widest, by over 2 eV, so levels may lie further from one edge or both than is given, and one just inside the true gap may be missed.", "The functionals r²SCAN and HSE06 agree that this defect can turn positive (a donor level), and that it is stable at a charge of +2, +1 and 0. A level counts here however deep it is, and needn't dope the crystal. Further charges may be stable in each. Of the levels that can be compared, (+1/0) differs most: r²SCAN and HSE06 put it 54% and 50% of the way up their gaps, and differ by 4% of the gap. These results aren't independent: the hybrid starts from r²SCAN's structures and spins and tries no other charge, and r²SCAN takes HSE06's band edges. The defect wasn't calculated in DD-RSH-CAM.", "Across a series of dopants on In's site in this crystal, r²SCAN, HSE06 and DD-RSH-CAM only partly agree on the trend of the levels that all three give as values. Among 10 dopants, 23 pairs of those levels have the same charges and lie at least 5% of the gap apart in some functional, and all three put 18 of these pairs in the same order. That leaves out any level that one of them doesn't settle, on which they may agree less. On whether a dopant can turn positive, negative, both or neither anywhere in the gap, they agree for 10 of the 11 whose stable charges all three give."]}, "run_times": {"this_property": ["Our DFT code, r²SCAN single point (7 atoms, 121 k-points): 4 s on 4 vCPUs (AMD EPYC).", "Our DFT code, HSE06 single point with band energies (7 atoms, 121 k-points, bands at 3 k-points): 31 s on 16 vCPUs (AMD EPYC).", "Our DFT code, r²SCAN single point with band energies (7 atoms, 432 k-points, bands at 4 k-points): 5 s on 4 vCPUs (AMD EPYC).", "Our DFT code, r²SCAN DFPT Γ-point phonons, permittivity and Born charges with their ground state (7 atoms, 256 k-points, further k-points of its own for the field's response): 15 s on 16 vCPUs (AMD EPYC).", "pydefect, finite-size charge corrections, 14 runs: 2 to 4 s each on 4 vCPUs, summing to 37 s.", "Its runs, timed or not, include those on the perfect crystal, and the semilocal search for the defect's structures."]}}